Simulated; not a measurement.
{"formula": "CuInSeS", "space_group": "Cc", "property": "Seebeck coefficient against doping and temperature", "of": {"carriers": "electrons"}, "method": {"name": "Boltzmann equation at a constant relaxation time, on r²SCAN's bands with spin–orbit coupling", "program": "The DFT code and BoltzTraP2 26.3.1", "known_error": "In our tests on 18 doped crystals with gaps under 1 eV in r²SCAN, it missed 76 measured coefficients by 24 μV/K in the median, and nine in ten by under 100."}, "notes": ["BoltzTraP2 interpolated the bands from 490 k-points that symmetry leaves distinct, and misses further points near the edges by about 2 meV.", "The undoped values hang on the gap, and the coefficient above all on the assumption that electrons and holes have the same relaxation time. At 300 K they hold only for a perfect crystal, since a real one's defects can outnumber so few carriers.", "Each mass is that of one parabolic band with as many electrons and the same conductivity or Seebeck coefficient. Those are of the electrons alone, and count the undoped crystal's own among them.", "The values without an axis are for grains of all orientations side by side. In so low a symmetry the axes are the conductivity's principal ones, which are found anew at each doping and temperature.", "While one sign of carrier conducts, the coefficient depends on how the relaxation time changes with energy, and not on its length. The second set of values has scattering in proportion to the density of states, which in doped crystals missed measurements by more, nearly always falling short, and sometimes had the wrong sign.", "Doping only moves the Fermi level in the static crystal's bands, which is crude at 10²¹ per cm³. Phonon drag and polarons are left out, and whether the crystal can be so doped or so heated isn't calculated.", "The remaining notes are on the crystal's structure and ground state.", "r²SCAN puts Cu's and Ag's filled d levels too high, so such a compound's gap is typically 0.6 to 1.1 eV too narrow, and can close."], "caution": "Some of these results are doubtful; see the notes after them.", "values": {"net_doping_per_cm3": [1e+18, 1e+19, 1e+20, 1e+21], "seebeck_coefficient_microvolt_per_K": {"300 K": [-167, -59, null, null], "600 K": [-165, -114, null, null], "900 K": [-108, -128, -69, null]}, "seebeck_coefficient_with_scattering_by_density_of_states_microvolt_per_K": {"300 K": [-107, -14, null, null], "600 K": [-135, -43, null, null], "900 K": [-98, -66, 0, null]}, "seebeck_coefficient_by_axis_microvolt_per_K": {"best conducting": {"300 K": [-166, -59, null, null], "600 K": [-163, -114, null, null], "900 K": [-108, -129, -70, null]}, "second": {"300 K": [-168, -60, null, null], "600 K": [-168, -115, null, null], "900 K": [-112, -130, -70, null]}, "third": {"300 K": [-168, -59, null, null], "600 K": [-165, -113, null, null], "900 K": [-102, -124, -68, null]}}, "conductivity_over_relaxation_time_1e18_per_ohm_m_s": {"300 K": [0.32, 2.2, null, null], "600 K": [0.53, 2.1, null, null], "900 K": [1.5, 2.3, 11, null]}, "conductivity_over_relaxation_time_by_axis_1e18_per_ohm_m_s": {"best conducting": {"300 K": [0.34, 2.3, null, null], "600 K": [0.56, 2.1, null, null], "900 K": [1.6, 2.4, 11, null]}, "second": {"300 K": [0.32, 2.3, null, null], "600 K": [0.54, 2.1, null, null], "900 K": [1.5, 2.3, 11, null]}, "third": {"300 K": [0.3, 2.1, null, null], "600 K": [0.5, 1.9, null, null], "900 K": [1.4, 2.2, 9.8, null]}}, "undoped_seebeck_coefficient_microvolt_per_K": {"300 K": -318, "600 K": -148, "900 K": -102}, "undoped_seebeck_coefficient_with_scattering_by_density_of_states_microvolt_per_K": {"300 K": -357, "600 K": -157, "900 K": -102}, "undoped_seebeck_coefficient_by_axis_microvolt_per_K": {"best conducting": {"300 K": -289, "600 K": -141, "900 K": -102}, "second": {"300 K": -332, "600 K": -153, "900 K": -106}, "third": {"300 K": -337, "600 K": -151, "900 K": -97}}, "undoped_conductivity_over_relaxation_time_1e18_per_ohm_m_s": {"300 K": 0.016, "600 K": 0.42, "900 K": 1.5}, "undoped_conductivity_over_relaxation_time_by_axis_1e18_per_ohm_m_s": {"best conducting": {"300 K": 0.017, "600 K": 0.44, "900 K": 1.5}, "second": {"300 K": 0.016, "600 K": 0.42, "900 K": 1.5}, "third": {"300 K": 0.015, "600 K": 0.4, "900 K": 1.4}}, "undoped_carriers_of_each_sign_per_cm3": {"300 K": 4.2e+16, "600 K": 1.5e+18, "900 K": 6.7e+18}, "fermi_level_above_the_conduction_band_bottom_eV": {"300 K": [0.03, 0.18, null, null], "600 K": [0.03, 0.16, null, null], "900 K": [0.08, 0.15, 0.48, null]}, "conductivity_mass_in_electron_masses": {"300 K": [0.088, 0.13, null, null], "600 K": [0.11, 0.14, null, null], "900 K": [0.15, 0.16, 0.27, null]}, "seebeck_mass_in_electron_masses": {"300 K": [0.072, 0.093, null, null], "600 K": [0.085, 0.1, null, null], "900 K": [0.11, 0.11, 0.17, null]}, "highest_power_factor_over_relaxation_time_1e10_W_per_m_K2_s": {"300 K": 0.92, "600 K": 2.7, "900 K": 5.2}, "doping_at_that_power_factor_per_cm3": {"300 K": 2e+18, "600 K": 1e+19, "900 K": 5e+19}, "seebeck_coefficient_at_that_power_factor_microvolt_per_K": {"300 K": -129, "600 K": -107, "900 K": -88}, "with_a_coefficient_of_at_least_100_microvolt_per_K": {"highest_power_factor_over_relaxation_time_1e10_W_per_m_K2_s": {"900 K": 5.1}, "doping_at_that_power_factor_per_cm3": {"900 K": 4e+19}, "seebeck_coefficient_at_that_power_factor_microvolt_per_K": {"900 K": -100}}, "gap_of_these_bands_eV": 0.24}, "structure": {"cell": {"a": 8.006, "b": 8.007, "c": 6.958, "beta": 125.06}, "sites": [["Cu", "4a", 0, 0.1088, 0], ["In", "4a", 0.0193, 0.3709, 0.4992], ["Se", "4a", 0.3713, 0.1419, 0.2489], ["S", "4a", 0.401, 0.3873, 0.7497]], "relaxed_in": "r²SCAN", "starting_structure": "a calculated one from the Open Quantum Materials Database"}, "ground_state": {"method": "r²SCAN", "program": "dft", "energy_above_hull_meV_per_atom": 2, "magnetic_order": "none"}, "notes_on_the_results": {"notes": ["The undoped crystal's own electrons and holes change the coefficient by 10 μV/K or more up to 10¹⁸ per cm³ at 600 K and up to 10¹⁹ at 900 K, and the second set's often at heavier doping and lower temperature too. Those values hang on the gap, and on giving electrons and holes the same relaxation time. r²SCAN usually makes a gap too narrow. HSE06 gives these bands a gap of 1.00 eV.", "The bands have a gap of 0.24 eV, against a gap of 0.25 eV without spin–orbit coupling.", "Within 0.3 eV of their bottom, the conduction bands have minima at Γ (one valley).", "A null Seebeck coefficient at one doping is where the Fermi level would lie over 0.5 eV beyond the gap, which wasn't calculated.", "The highest power factor is sought among the dopings of 10¹⁷ to 10²¹ per cm³ that give the coefficient the carriers' own sign, and leave the Fermi level within 0.5 eV of the gap. At 900 K its coefficient is under 100 μV/K in size, so the carriers' own conduction of heat would leave a poor thermoelectric."]}, "run_times": {"this_property": ["r²SCAN+SOC single point with band energies, 4 runs (8 atoms, 5×5×5 k-mesh): from 23 s (bands at 42 k-points) to 83 s (bands at 210 k-points) on 16 vCPUs (Intel Xeon), summing to 3.6 min.", "BoltzTraP2, band interpolation and Boltzmann transport (8 atoms, 12 bands, 490 irreducible k-points): 23 s on 4 vCPUs (AMD EPYC).", "BoltzTraP2, band interpolation and search for valleys (8 atoms, 12 bands, 490 irreducible k-points): 20 s on 4 vCPUs (AMD EPYC).", "Together these used 61 vCPU-minutes."]}}